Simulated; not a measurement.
{"formula": "SrO2", "space_group": "I4/mmm", "property": "relaxed structure and ground state", "method": {"name": "HSEsol", "program": "dft", "in_general": "The crystal is relaxed with density functional theory in a plane-wave PAW code, using HSEsol, a hybrid of PBEsol with a quarter of exact exchange at short range, with spin. DFT starts from a learned potential's guess (PET-MAD or PET-OMat) where that lies near the starting structure, and from the starting structure too where the guess goes far. A few collinear magnetic orders are tried wherever a moment survives, and the relaxation keeps the starting symmetry unless such an order lowers it. All this is at 0 K, for perfectly ordered crystals, without zero-point energy, spin–orbit coupling, a Hubbard U or long-range dispersion forces. Here r²SCAN relaxes each crystal first and searches its magnetic orders. HSEsol then relaxes it again on a coarser k-mesh, and its energy is corrected to the usual mesh by the change that r²SCAN shows between the two. In HSE06, where we tested it, that leaves an error of about 2 meV per atom in an insulator, and up to 20 in a metal. Where both functionals give a crystal no moments and a gap of over 0.15 eV, and r²SCAN shows that the coarser mesh displaces its structure, that is corrected in the same way.", "caveats": ["HSEsol keeps HSE06's screening length, which HSE06's authors chose partly by its agreement with 13 solids' measured band gaps, and this crystal may have been among them."]}, "values": {"volume_Å3_per_atom": 13.41, "density_g_per_cm3": 4.94, "formation_energy_eV_per_atom": -2.005, "band_gap_eV": 4.34, "least_direct_gap_eV": 4.34, "magnetic_order": "none"}, "structure": {"cell": {"a": 3.502, "c": 6.558}, "sites": [["Sr", "2a", 0, 0, 0], ["O", "4e", 0, 0, 0.3893]], "relaxed_in": "HSEsol", "starting_structure": "a measured one from the Crystallography Open Database", "before_relaxation": {"space_group": "I4/mmm", "cell": {"a": 3.55, "c": 6.55}, "sites": [["Sr", "2a", 0, 0, 0], ["O", "4e", 0, 0, 0.397]]}}, "measured": ["Measured at an unlisted temperature: a = 3.550 Å and c = 6.550 Å (Zeitschrift für Kristallographie 92, 344, 1935; COD 1010114). Cells that old were often given in kX units, and so may be 0.2% too short. The relaxed volume is 2.6% smaller. In the measured cell, the relaxed fractional coordinates put every atom within 0.05 Å of its measured place."], "notes_on_the_results": {"notes": ["Relaxed SrO₂: space group I4/mmm, 3 atoms in the primitive cell, 13.41 Å³ per atom, 4.94 g/cm³", "Neighbours: Sr has 10 O (2 at 2.55 and 8 at 2.58 Å). O has 1 O at 1.45 Å and 5 Sr (1 at 2.55 and 4 at 2.58 Å). The shortest Sr–Sr distance is 3.50 Å.", "Formation energy: −2.005 eV per atom, from fcc Sr (space group Fm-3m, ferromagnetic in the lowest state that our search found in HSEsol, unlike the real metal) and O₂ molecules.", "Magnetism: no moments.", "r²SCAN had relaxed the crystal to 13.92 Å³ per atom.", "Band gap (HSEsol): 4.34 eV, direct, at the zone-boundary point k = (0, 0, 1). On this structure r²SCAN's gap is 3.31 eV, and direct. Here k is in the reciprocal axes of the conventional cell."]}, "run_times": {"this_calculation": ["r²SCAN single point, 4 runs (3 atoms): from 4 s (200 k-points, spin-polarised) to 6 s (972 k-points) on 4 vCPUs, summing to 18 s.", "r²SCAN relaxation (3 atoms, 200 k-points, 6 steps): 3 s on 4 vCPUs (AMD EPYC 9R45).", "HSEsol relaxation (3 atoms, 75 k-points, 7 steps): 14 s on 16 vCPUs (Intel Xeon).", "r²SCAN single point with band energies, 2 runs (3 atoms, 245 k-points): 3 s (bands at 3 k-points) and 6 s (bands at 163 k-points) on 4 vCPUs (AMD EPYC).", "HSEsol single point (3 atoms, 128 k-points): 7 s on 16 vCPUs (Intel Xeon).", "Together these used 7.6 vCPU-minutes."]}}